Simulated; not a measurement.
{"formula": "NpBi", "space_group": "Fm-3m", "property": "Bader charges", "method": {"name": "r²SCAN+rVV10, with Bader's analysis of the density", "program": "our DFT code", "known_error": "In our tests on over 100 crystals, our DFT code's and VASP's mean charges of an element differed by 0.01 e in the median, and by about 0.3 e at most, in perchlorates, where our DFT code's match a calculation with all the electrons."}, "notes": ["A Bader charge is not an oxidation state: in a salt it's usually smaller, and in an alloy it also counts how the atoms share the space.", "Our own script averages the atoms' charges, and gives any maximum of the density on a bond between two like atoms of a non-metal or metalloid to those atoms.", "Electrons between the atoms, as in an electride, count as an atom's unless the density has a maximum there.", "The values leave out spin–orbit coupling.", "The remaining notes are on the crystal's structure and ground state.", "A partly filled 5f shell has several states in r²SCAN, and a calculation can end in one that is up to 0.1 eV per atom above the lowest, with another gap and another ranking of the magnetic orders. In our tests, r²SCAN's volumes for metals with moments on uranium, plutonium or americium ran from 6% too small to 15% too large.", "The ground state's moments on neptunium are the spins alone, without the orbital moments that spin–orbit coupling brings. The real moments on neptunium, and their order, may be quite different, and in many such metals they vanish.", "DFT can miss strong correlation in the 5f bands of neptunium, so the real states at the Fermi level may be quite different.", "r²SCAN+rVV10 can give a metal moments that are too large, or that the real one lacks, and can choose the wrong order."], "caution": "The crystal's structure or ground state is in some doubt; see the notes after the results.", "values": {"mean_charges_e": {"Np": 1.45, "Bi": -1.45}, "mean_basin_volumes_Å3": {"Np": 25.2, "Bi": 41.8}}, "structure": {"cell": {"a": 6.447}, "sites": [["Np", "4a", 0, 0, 0], ["Bi", "4b", 0.5, 0.5, 0.5]], "relaxed_in": "r²SCAN+rVV10", "starting_structure": "a calculated one from the Materials Project"}, "ground_state": {"method": "r²SCAN+rVV10", "program": "our DFT code", "energy_above_hull_meV_per_atom": 0, "magnetic_order": "ferromagnetic", "kind_of_order_is_decided_in_this_method": false}, "notes_on_the_results": {"notes": ["The remaining notes are on the crystal's structure and ground state.", "The magnetic order is undecided, since an order that lay near or below parallel spins in rougher runs has no final run on this structure.", "A distortion to a lower symmetry strains the crystal by up to 0.2%, which is averaged out in the structure that is given."]}, "run_times": {"this_property": ["Our DFT code, r²SCAN+rVV10 single point with Bader charges (8 atoms, 864 k-points, spin-polarised): 74 s on 16 vCPUs (AMD EPYC)."]}}